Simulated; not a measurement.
{"formula": "SrZrGe2O7", "space_group": "C2", "property": "band gap", "method": {"name": "HSE06, without phonons or spin–orbit coupling, but for the values that name the coupling", "program": "dft"}, "values": {"band_gap_eV": 5.81, "gap_type": "direct", "valence_top_at": "Γ", "conduction_bottom_at": "Γ", "least_direct_gap_eV": 5.81, "band_gap_with_spin_orbit_eV": 5.81}, "structure": {"cell": {"a": 7.211, "b": 8.888, "c": 4.859, "beta": 100.09}, "sites": [["Sr", "2a", 0, 0, 0], ["Zr", "2a", 0, 0.5952, 0], ["Ge", "4c", 0.2166, 0.2725, 0.4275], ["O", "2b", 0, 0.1961, 0.5], ["O", "4c", 0.1225, 0.7788, 0.2642], ["O", "4c", 0.1776, 0.4395, 0.2353], ["O", "4c", 0.2182, 0.6301, 0.7848]], "relaxed_in": "r²SCAN", "starting_structure": "a calculated one from the Open Quantum Materials Database"}, "ground_state": {"method": "r²SCAN", "program": "dft", "energy_above_hull_meV_per_atom": 12, "band_gap_eV": 4.67, "magnetic_order": "none"}, "notes_on_the_results": {"notes": ["Spin–orbit coupling doesn't change the gap in r²SCAN on this structure, and so is taken not to change HSE06's."], "on_the_method": {"known_error": "In our tests on crystals other than halides to which it gave 4 to 6 eV, HSE06 missed 14 measured band gaps by 0.4 eV on average, nearly always too narrow, and 28 edges of absorption by as much, either way."}}, "run_times": {"this_property": ["HSE06 single point with band energies (11 atoms, 36 k-points, bands at 5 k-points): 25 s on 16 vCPUs (AMD EPYC).", "r²SCAN+SOC single point with band energies (11 atoms, 64 k-points, with a search for the band edges over many further k-points): 27 s on 16 vCPUs (AMD EPYC).", "Together these used 14 vCPU-minutes.", "Of these, the runs added for a study of the band edges with spin–orbit coupling (methods run: r²SCAN+SOC) used 7.2 vCPU-minutes.", "A calculation may also rest on runs that weren't added for it."]}}